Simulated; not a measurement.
{"formula": "Li3As", "space_group": "P6_3/mmc", "property": "surface energy and band edges", "of": {"face": "(1 0 -1 0)", "termination": "half a plane of Li, with Li2As at 1.26 Å beneath it as cut"}, "method": {"name": "r²SCAN on a slab, with HSE06 for the band edges that are marked so", "program": "dft", "known_error": "In our tests on ten faces, ionisation energies were on average 0.4 eV off in HSE06 and 0.8 in r²SCAN, and up to 1.1 and 1.7 too low (MgO), and seven faces' affinities 0.3 and 0.4 eV off on average, and up to 0.9 and 1.2; the surface energy is untested."}, "notes": ["The cut leaves half of one plane on each side, and a face that ends in a whole plane can have very different values.", "The cut breaks 17.7 Li–As (2.51 to 2.82 Å) bonds per nm², besides 29.6 Li–Li (2.82 to 2.84 Å) contacts, for the two new faces together.", "The slab is bare and stoichiometric. A learned potential (PET-OMat) chose its cut and starting positions, from which r²SCAN relaxed it, with its middle held. A reconstruction may have been missed."], "caution": "The crystal's structure or ground state is in some doubt; see the notes after the results.", "values": {"surface_energy_J_per_m2": 0.51, "ionisation_energy_eV": 3.06, "electron_affinity_eV": 2.01, "ionisation_energy_hse06_eV": 3.24, "electron_affinity_hse06_eV": 2.07, "gap_at_face_eV": 1.05, "tensile_surface_stress_averaged_over_directions_N_per_m": 0.6, "outer_atoms_move_out_from_slab_middle_A": {"Li": -0.08}}, "structure": {"cell": {"a": 4.353, "c": 7.772}, "sites": [["Li", "2b", 0, 0, 0.25], ["Li", "4f", "1/3", "2/3", 0.5848], ["As", "2c", "1/3", "2/3", 0.25]], "relaxed_in": "r²SCAN", "starting_structure": "a measured one from the Crystallography Open Database", "slab": {"atoms": 40, "thickness_A": 18.8, "surface_cell": {"a": 4.35, "b": 7.77, "gamma": 90.0}}}, "ground_state": {"method": "r²SCAN", "program": "dft", "energy_above_hull_meV_per_atom": 0, "magnetic_order": "none"}, "notes_on_the_results": {"notes": ["The remaining notes are on the crystal's structure and ground state.", "Learned potentials relaxed some other structures of this formula and put them higher, and DFT didn't calculate them, so one may still be lower.", "At its size, the gap in r²SCAN is typically 20 to 40% too narrow, by our tests, and can be under half the real one."]}, "run_times": {"this_property": ["The learned potential PET-OMat, first guess at the structure, which DFT may not use (8 atoms): 10 s on 4 vCPUs (AMD EPYC).", "The learned potential PET-OMat, screening and relaxations of candidate slabs, 3 runs (at most 128 atoms): from 43 s (1 face) to 5.1 min (13 faces) on 16 vCPUs (AMD EPYC), summing to 6.9 min.", "r²SCAN relaxation in a fixed cell (16 atoms, 16 k-points, cell with vacuum, 3 steps): 11 s on 4 vCPUs (Intel Xeon).", "r²SCAN relaxation in a fixed cell, 5 runs (cell with vacuum): from 10 s (24 atoms, 16 k-points, 2 steps) to 37 s (40 atoms, 8 k-points, 5 steps) on 16 vCPUs (Intel Xeon), summing to 95 s.", "r²SCAN single point, 11 runs: from 2 s (8 atoms, 100 k-points) to 32 s (40 atoms, 15 k-points, cell with vacuum) on 4 vCPUs, summing to 2.8 min.", "r²SCAN single point (40 atoms, 15 k-points, cell with vacuum): 28 s on 16 vCPUs (Intel Xeon).", "r²SCAN single point with band energies, 3 runs (cell with vacuum): from 12 s (24 atoms, 25 k-points, bands at 16 k-points) to 44 s (40 atoms, 15 k-points, bands at 35 k-points) on 16 vCPUs (Intel Xeon), summing to 84 s.", "r²SCAN single point with band energies, 2 runs (8 atoms, bands at 1 k-point): 6 s (75 k-points) and 7 s (144 k-points) on 4 vCPUs (Intel Xeon).", "HSE06 single point with band energies (8 atoms, 144 k-points, bands at 1 k-point): 16 s on 16 vCPUs (AMD EPYC).", "HSE06 single point, 3 runs (cell with vacuum): from 10 s (16 atoms, 9 k-points) to 36 s (24 atoms, 9 k-points) on 16 vCPUs (Intel Xeon), summing to 69 s.", "Together these used 3.4 vCPU-hours.", "These runs were for 3 cuts of its faces together."]}}